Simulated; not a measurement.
{"formula": "Lu5In3", "space_group": "P6_3/mcm", "property": "electron–phonon coupling and superconductivity", "method": {"name": "An attempt at harmonic phonons and their coupling to the electrons by linear response in r²SCAN, without spin–orbit coupling", "program": "dft", "known_error": "In our tests, several metals that have been made had an imaginary phonon in PBEsol, and of the 48 that didn't, three had one in r²SCAN."}, "notes": ["The remaining notes are on the crystal's structure and ground state.", "A real form can lie above another if it is made at high pressure or temperature. DFT can also misrank two forms, as r²SCAN puts rutile above anatase, and hcp Co above bcc."], "structure": {"cell": {"a": 8.821, "c": 6.372}, "sites": [["Lu", "4d", "1/3", "2/3", 0], ["Lu", "6g", 0.2369, 0, 0.25], ["In", "6g", 0.599, 0, 0.25]], "relaxed_in": "r²SCAN", "starting_structure": "a calculated one from the Materials Project"}, "values": {"electron_phonon_coupling_lambda": null, "superconducting_temperature_K": null}, "ground_state": {"method": "r²SCAN", "program": "dft", "energy_above_hull_meV_per_atom": 7, "magnetic_order": "none"}, "notes_on_the_results": {"notes": ["No value is given. In r²SCAN it has an imaginary harmonic phonon, of 3.6i meV at Γ. The crystal may distort, or be held by its atoms' own motion, or the functional may be wrong. A mode this small can also come from too few k-points. Over the two modes of that frequency, In has 60% of the atoms' mean square displacement and Lu 40%. That displacement is 60% along c and 40% in the plane of a and b. Of the mean square motion between In and its nearest neighbours (Lu), 2% is along the bonds and the rest across them.", "The remaining notes are on the crystal's structure and ground state.", "Another structure of this formula, one built by analogy with a form of Ho₅In₃, in space group I4/mcm, lies 6 meV per atom below the crystal."]}, "run_times": {"this_property": ["r²SCAN single point, 2 runs (16 atoms): 20 s (36 k-points) and 51 s (288 k-points) on 4 vCPUs (Intel Xeon).", "r²SCAN relaxation (16 atoms, 150 k-points, 2 steps): 6 s on 16 vCPUs (AMD EPYC).", "r²SCAN DFPT electron–phonon coupling with its ground state, Boltzmann resistivity and Eliashberg equations, stopped early after an imaginary phonon (16 atoms, 6×6×6 k-mesh, 2×2×2 q-mesh): 19 min on 60 vCPUs (Intel Xeon).", "Together these used 20 vCPU-hours."]}}